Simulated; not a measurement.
{"step": "Si3H8* + Cl* → SiH3SiH2SiH2* + HCl*", "face": "NiSi(111)", "about": "Part of a network of reactions for the thermal atomic layer deposition of NiSi on itself. The slab was cut from the crystal at rev-vdW-DF2's lattice (a = 5.156, b = 3.364, c = 5.600 Å), and is 8.2 Å thick, with its lowest 57% of atoms held and Ni and Si outermost. In rev-vdW-DF2 it had the lowest surface energy, by only 1 to 3%, of 39 endings of 9 low-index faces that aren't polar, each in its smallest cell, at chemical potentials midway between those of the film's equilibria with its two neighbouring solids. In rev-vdW-DF2's tests of this slab with Cl, CO and an adatom, a finer k-mesh than the energies' moved an energy of adsorption by up to 0.01 eV (0.8%), a wider cell (where the site was the same) by 0.009 eV (0.7%), and more held layers by 0.03 eV (2.3%), where the percentages are of those energies' mean size.", "method": "Plane-wave PAW DFT in our DFT code. rev-vdW-DF2 made the structures and vibrations, from starts that learned potentials proposed, and r²SCAN+rVV10, optB88-vdW and RPBE are single points on those structures. optB88-vdW is close kin to rev-vdW-DF2, so their agreement shows little, and RPBE has no dispersion, so it binds large fragments too weakly. A star marks what is adsorbed. Each fragment is alone in its cell on a clean face, where a film that grows is crowded and rough. Energies are electronic, with no zero-point energy unless they say so. The slab is Ni42Si48, with its lowest 51 atoms held, in a cell of 1.16 nm² by 27.5 Å, with a dipole correction. Its k-mesh is 2×2 shifted for structures and 3×3 shifted for energies, which are extrapolated from a Gaussian smearing of 0.2 eV. Each energy had a search for lower electronic states. rev-vdW-DF2's also tested for a magnet, and the other methods have spin only where it found one. Wavenumbers are with the slab held still, so by the reduced mass the stretch of a bond to one of its atoms is too low, by up to about half where that atom is much the lighter. Reactants and products are each at their lowest found, and apart, from runs that aren't among those timed here. For a metal complex that any cycle doses, a whole silane, H2, O2, O3 and N2O, that is only among the forms in which it lands from the gas. Atoms count as bonded within 1.22 times the sum of their covalent radii plus 0.1 Å, and hollows of different stacking aren't told apart.", "search": "The learned potential PET-MAD began 18 scans and 40 guesses with the bonds half made, and refined the lowest, which it also tried at 24 other places. Another learned potential climbed from 32 copies of the lowest tops. DFT tried 3 of the lowest paths, and a lower one may exist. Moves between sites and conformers are taken to be faster than the step. One calculator jumped between all these structures, which is the likely cause of any warning on its trajectory's energy.", "known_errors": ["Against 15 barriers of small molecules on Ru, Rh, Ir and NiAl, derived from measurements (three are those of functionals that match molecular beams, one of them RPBE), the mean absolute error was 0.41 eV (46% of the mean size) in rev-vdW-DF2, 0.50 (55%) in r²SCAN+rVV10, 0.35 (39%) in optB88-vdW and 0.16 (18%) in RPBE. On average rev-vdW-DF2 put the 7 from the gas 0.56 eV (77%) too low, the 5 splittings on the surface 0.29 eV (31%) too low and the 3 recombinations 0.28 eV (22%) too high. In rev-vdW-DF2, 29 differences between them of over 0.2 eV (0.87 on average) were 58% off, and 86% had the right sign. So rev-vdW-DF2 missed our pass mark (0.2 eV and 25%, with differences under 50% off and 85% right in sign). RPBE met it. Trends between faces are barely tested. No measured case had a halogen, a precursor or a large ligand, or was on Mo or a silicide.", "A random 162 steps were searched again on PET-MAD alone, about three times as hard and from another seed. In rev-vdW-DF2 its top was over 0.1 eV lower (about 14% of a typical barrier) in 24, and that much higher in 11. Only 10 of the lower ones were converged saddles that lead to the products, and those were at most 0.5 eV lower.", "As a test of the program alone, VASP made r²SCAN+rVV10 single points on the same structures for 1099 steps of smaller fragments without spin. Its barriers differed from our DFT code's by a mean 0.004 eV (0.6% of their mean size), and by at most 0.03."], "outcome": "The top is a saddle that was converged on DFT's forces, with a negative curvature along its mode. DFT relaxations from its two sides gave the structures before and after it. Those could stop at 0.05 eV/Å, so either may be a shelf and no true minimum.", "top_above_the_reactants_eV": {"rev-vdW-DF2": 1.23, "r²SCAN+rVV10": 1.3, "optB88-vdW": 1.38, "RPBE": 1.37, "range": "0.15 eV, 11% of their mean size (0.15 eV without RPBE)"}, "reaction_energy_eV": {"rev-vdW-DF2": 0.66, "r²SCAN+rVV10": 0.69, "optB88-vdW": 0.78, "RPBE": 0.69, "range": "0.12 eV, 17% of their mean size (0.12 eV without RPBE)", "signs": "agree"}, "rates": {"about": "By transition-state theory, at kT/h over the highest in free energy of the top and the two sides, with no tunnelling, diffusion or count of equivalent paths. Where two fragments meet, a constant is per site, and is to be multiplied by both coverages. The adsorbate's atoms vibrate harmonically on a rigid slab, with imaginary modes and those under 50 cm⁻¹ raised to that, which understates the entropy of what is loosely bound.", "°C": [200, 300, 400], "forward": {"rev-vdW-DF2_zero_point_change_to_the_top_eV": -0.09, "rev-vdW-DF2_prefactor_over_the_top_at_300_°C_per_s": "4.7e+11", "log10_rate_constant_per_s": {"rev-vdW-DF2": [-0.5, 1.6, 3.1], "r²SCAN+rVV10": [-1.3, 1.0, 2.6], "optB88-vdW": [-2.1, 0.3, 2.0], "RPBE": [-2.0, 0.4, 2.1], "range": [1.6, 1.3, 1.1], "range_without_RPBE": [1.6, 1.3, 1.1]}}, "backward": {"rev-vdW-DF2_zero_point_change_to_the_top_eV": -0.09, "rev-vdW-DF2_prefactor_over_the_top_at_300_°C_per_s": "5.1e+11", "log10_rate_constant_per_s": {"rev-vdW-DF2": [6.6, 7.5, 8.1], "r²SCAN+rVV10": [6.1, 7.1, 7.8], "optB88-vdW": [6.3, 7.2, 7.9], "RPBE": [5.4, 6.5, 7.3], "range": [1.2, 1.0, 0.8], "range_without_RPBE": [0.5, 0.4, 0.3]}}}, "in_rev-vdW-DF2": {"apart": {"Si3H8*": "no bond to the slab", "Cl*": "Cl to 1 Si", "HCl*": "no bond to the slab", "SiH3SiH2SiH2*": "Si to 1 Ni and 1 Si; H to 1 Ni"}, "along_the_path": {"before": {"eV_against_the_top_on_the_structures_mesh": -0.8, "parting_Si8–H11_Å": 1.7, "forming_H11–Cl12_Å": 3.11, "bonded": "Si to 1 Ni and 1 Si; H to 1 Ni; H to 1 Si; Cl to 1 Si"}, "top": {"eV_against_the_top_on_the_structures_mesh": 0.0, "parting_Si8–H11_Å": 2.0, "forming_H11–Cl12_Å": 1.67, "bonded": "Si to 1 Ni and 1 Si; H to 1 Ni; Cl to 1 Si"}, "after": {"eV_against_the_top_on_the_structures_mesh": -0.57, "parting_Si8–H11_Å": 3.95, "forming_H11–Cl12_Å": 1.32, "bonded": "Si to 1 Ni and 1 Si; H to 1 Ni"}}, "at_the_top": {"bonds_to_the_slab_Å": {"Si8–Si(s)": [2.37], "Si8–Ni(s)": [2.43], "H9–Ni(s)": [1.61], "Cl12–Si(s)": [2.58]}, "own_bonds_Å": {"Si1–H2": 1.5, "Si1–H3": 1.49, "Si1–H4": 1.49, "Si1–Si5": 2.35, "Si5–H6": 1.5, "Si5–H7": 1.5, "Si5–Si8": 2.35, "Si8–H9": 1.67, "Si8–H10": 1.5, "H11–Cl12": 1.67}, "bader_charge_e": -0.31, "bader_charges_e": {"Si1": 2.05, "Si5": 1.33, "Si8": 1.06, "Cl12": -0.49}, "work_function_eV": {"clean": 4.92, "with_it": 4.71}, "d_band_centre_of_the_bonded_atoms_when_clean_eV": -2.02, "largest_move_of_a_slab_atom_Å": 0.25, "wavenumbers_cm-1": "836i 38 47 68 76 103 113 127 177 187 208 264 319 366 374 452 485 493 573 641 648 672 717 836 854 879 906 917 1219 1445 2101 2117 2126 2138 2162 2176", "structure_Å": "Si1 0.00 0.00 3.93; H2 1.32 0.00 4.64; H3 -1.07 0.40 4.89; H4 0.06 0.95 2.78; Si5 -0.34 -2.21 3.20; H6 -0.33 -3.13 4.39; H7 0.77 -2.64 2.29; Si8 -2.31 -2.75 2.03; H9 -1.95 -4.30 1.55; H10 -3.56 -2.96 2.84; H11 -2.85 -0.87 1.64; Cl12 -3.15 0.65 2.27; Ni(s) -2.00 -4.00 -0.03; Si(s) -2.58 -1.70 -0.08; Si(s) -2.54 1.56 -0.07"}}, "notes": ["Si3H8* is taken as it lands from the gas, with no full bond from its Si to the slab. A form with one may be much lower, and may be the one in which it lands on another face."], "run_times": ["a search for a fragment's poses with the learned potential PET-MAD (101 atoms): 1,032 s on 16 vCPUs (AMD EPYC).", "a search for a step's saddles with the learned potential PET-MAD (102 atoms): 3,016 s on 16 vCPUs (AMD EPYC).", "rev-vdW-DF2 search for a saddle and its ends in our DFT code, with the learned potential PET-MAD choosing the steps, 2 runs (102 atoms): 448 to 788 s each on 16 vCPUs (AMD EPYC).", "rev-vdW-DF2 relaxation of a slab in our DFT code (90 atoms): 40 s on 16 vCPUs (AMD EPYC).", "rev-vdW-DF2 single point on a slab in our DFT code, with a search for lower electronic states, 3 runs (90 to 102 atoms): 25 to 428 s each on 16 vCPUs (AMD EPYC).", "r²SCAN+rVV10 single point on a slab in our DFT code, with a search for lower electronic states, 2 runs (90 to 102 atoms): 171 to 187 s each on 16 vCPUs (AMD EPYC).", "optB88-vdW single point on a slab in our DFT code, with a search for lower electronic states, 2 runs (90 to 102 atoms): 38 to 62 s each on 16 vCPUs (AMD EPYC).", "RPBE single point on a slab in our DFT code, with a search for lower electronic states, 2 runs (90 to 102 atoms): 40 to 61 s each on 16 vCPUs (AMD EPYC).", "searches for saddles and their ends with a learned potential, and not DFT (102 atoms): 19 s on one shared H100.", "rev-vdW-DF2 force constants of an adsorbate by finite differences in our DFT code, 2 runs (102 atoms): 597 to 644 s each on 16 vCPUs (AMD EPYC)."]}